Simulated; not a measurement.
{"formula": "Ti2VIr", "space_group": "P4/mmm", "property": "magnetic ground state among collinear orders", "method": {"name": "r²SCAN", "program": "dft", "known_error": "On metals of V to Ni other than oxides and halides in our tests, it told rightly whether a magnet has a net moment or is an antiferromagnet in 82 of 96, made strong magnets' net moments 14% too large on average, and gave moments to 13 of 22 that have no magnetic order. Its competing phases and elements may have used any of our builds. Put on one zero, their energies agreed within 0.13 meV per atom in nine of ten, but about one magnetic run in fifty ended in another state."}, "notes": ["The moments are spins alone, and a site's is that within a sphere whose radius is about 0.4 of its atom's shortest bond.", "The values with spin–orbit coupling rest on a further run, with no atom moved and the spins started along c. All the others leave it out.", "Plain r²SCAN's moments in the antiferromagnetic metals that we tested were about right where the measured ones are large, but 1 to 2 μB too high where those are about 2 μB or less. Plain r²SCAN also gives moments, small or large, to many metals that have no magnetic order."], "caution": "Some of these results are doubtful; see the notes after them.", "values": {"magnetic_order": "antiferromagnetic", "kind_of_order_is_decided_in_this_method": true, "net_moment_μB_per_formula_unit": 0.0, "site_moments_μB": {"Ti": [0.12, -0.12, 0.0], "V": [1.58, -1.58]}, "with_spin_orbit": {"sizes_of_spin_moments_μB": {"V": 1.58}}, "without_it_on_the_same_k_points": {"sizes_of_spin_moments_μB": {"V": 1.58}}, "list_of_orders": [{"order": "the ground state's order (spins opposed in half of the V–V pairs at 3.10 Å and none at 4.40 Å)", "energy_meV_per_magnetic_atom": -34}, {"order": "spins opposed in half of the V–V pairs at 3.10 Å and 1/4 at 4.40 Å", "energy_meV_per_magnetic_atom": -27}, {"order": "spins opposed in half of the V–V pairs at 3.10 Å and half at 4.40 Å", "energy_meV_per_magnetic_atom": -19.4}, {"order": "spins opposed in all of the V–V pairs at 3.10 Å and none at 4.40 Å", "energy_meV_per_magnetic_atom": -1.0}, {"order": "parallel spins", "energy_meV_per_magnetic_atom": 0}]}, "structure": {"cell": {"a": 4.407, "c": 3.083}, "sites": [["Ti", "2e", 0, 0.5, 0.5], ["V", "1a", 0, 0, 0], ["Ir", "1c", 0.5, 0.5, 0]], "relaxed_in": "r²SCAN", "starting_structure": "a calculated one from the Alexandria database"}, "ground_state": {"method": "r²SCAN", "program": "dft", "energy_above_hull_meV_per_atom": 37}, "notes_on_the_results": {"notes": ["By their coarse meshes of k-points, the list's energies can be several meV off.", "The crystal lies 37 meV per atom above another structure of this formula, one from the Materials Project in space group Fm-3m.", "Spins are opposed in half of the V–V pairs at 3.08 Å and in none at 4.41 Å. The spins form (001) layers 3.1 Å apart, two up and two down.", "This is the lowest state found from 11 collinear starts. The list's distances and energies, per V, are from rougher runs with fewer k-points, on the structure relaxed from parallel spins. With the two compared states relaxed and with the full k-points, this state lies 36 meV per V below parallel spins. The list leaves out further states, from −0.6 up."]}}